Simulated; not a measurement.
{"film": "W", "face": "W(110)", "precursor": "WCl6", "co_reactants": ["CH3CH(CH3)OH"], "about": "A calculated cycle of thermal atomic layer deposition (ALD), in growth on one face of the film itself, so it says nothing of nucleation on another material. Its values are calculated, and use a measurement only where they say so. The precursor and the process may never have been tried, and volatility wasn't calculated. * marks an adsorbed species, (g) a gas and (s) a solid. Formulas show which atoms are joined, and no multiple bonds.", "caveat": "In rev-vdW-DF2's tests of this slab with Cl, CO and an adatom, a finer k-mesh than the energies' moved an energy of adsorption by up to 0.04 eV (2.1%), a wider cell (where the site was the same) by 0.010 eV (0.5%), and more held layers by 0.02 eV (0.8%), where the percentages are of those energies' mean size.", "series": ["Thermal ALD on W(110) with CH3CH(CH3)OH, in which the metal's precursor changes", "Thermal ALD on W(110) from WCl6, in which the co-reactant changes", "Thermal ALD from WCl6 and CH3CH(CH3)OH, in which the film or its face changes"], "conditions": "WCl6 at 10 Pa for 2 s, then CH3CH(CH3)OH at 100 Pa for 10 s, each followed by 5 s in vacuum.", "method": {"slab": "The slab was cut from the crystal at rev-vdW-DF2's lattice (a = 3.172 Å), and is 6.7 Å thick, with its lowest 50% of atoms held.", "dft": "Plane-wave PAW DFT in our DFT code. Each adsorbed fragment and each step was calculated alone on a slab about 11 to 14 Å wide. Learned potentials proposed poses and paths, and rev-vdW-DF2 gave the structures and the adsorbates' harmonic vibrations. r²SCAN+rVV10, optB88-vdW and RPBE are single points on those. optB88-vdW is close kin to rev-vdW-DF2, so their agreement shows little. RPBE has no dispersion, and can leave a molecule unbound on those structures, which acts as a false barrier to its landing, so its kinetics means little for bulky precursors.", "network": "The steps were listed by rule: the loss of each ligand, the scissions of small fragments, chosen transfers of H and of ligands, and the ways to volatile products. A step outside that list may be faster. A metal complex or silane that any of our cycles doses is taken only in the pose in which it lands, even where a step makes it on the face. Some have a form that is lower by 0.2 to about 2 eV, so such a step can be far too slow. A larger ligand breaks down only by the one or two routes that a rough search with the learned potential PET-MAD found easiest, and takes H in one order. That choice matters: for one Ru precursor, adding other cycles' carbon fragments cut the growth 7 to 600 times, and the precursor's own deposition thousands of times.", "rates": "Harmonic transition-state theory, on the adsorbates' own modes less a saddle's lowest, with those under 50 cm⁻¹ raised to that, and ideal gases with their full entropy. There's no tunnelling, and equivalent paths count once. Diffusion and a molecule's landing in its adsorbed state are assumed to have no barrier. An atom joins or leaves a solid, with no barrier, as a bare adatom. On a flat face a lone one usually lies well above the solid, so the last ligand may leave more easily at a real step or island. A metal atom can also do so with one of the face's O, as at a kink, and in a further run with one halogen. Either can give etching, which may or may not be real. Where DFT's layers of a compound film's own elements, or of Al or Zn, gather into islands, atoms also pass straight between those and the solids, which can speed etching as well as growth, though a step's values are a lone adatom's. Other atoms first have to leave theirs.", "simulation": "Our own mean-field rate equations, with 15 sites a nm² and nothing fitted to measurements, ran from the clean face for up to 100 cycles. Residues can go on building up for thousands, so even a growth that isn't marked as still changing may later fall, or stop. By-products never return, one with a metal, Si or B but no C or H leaves no faster than its vapour pressure in that functional allows (where it isn't also a reactant, and the calculated solids and 100 Pa of O2 can make it up; RPBE's is often many powers of ten above the others', and can give false etching), and the face keeps its structure. In a cycle, residues stay on top and block the face, and a solid that their chemical potentials favour is only noted. The precursor was also run by itself, on the steps that all its cycles on this face share, and once more with its metal's carbides, nitrides, oxides and phosphides free to grow and one atomic layer of the film within reach. Any carbon of its own can also become graphite, with no barrier, in a third such run, and in no other. In those three its own O, and its N except on a nitride, are crowded as its other fragments are. No other solid has a surface of its own, so the model can miss the growth of an oxide that ends a real window. The cycles ended sooner only where they repeated exactly, or were very slow to integrate. Any others are marked as still changing if their deposit varied by over 5% plus 0.005 atoms a nm² in the last 30, unless they swing. A swing's mean can depend on the time steps. Bare foreign adatoms that are under 1e-20 a site name no solid, unless the face also holds islands of them, or bare carbon chains.", "crowding": "A fragment's binding weakens as in DFT's layers of it, or of one with the same two or more atoms other than H, and steeply beyond the densest, which a small cell can make too sharp for a large ligand. Any other, and NH3, is raised by the layer's spreading pressure times its van der Waals footprint, and if it's volatile by at most its binding. Any attraction in DFT's layers is left out, unless single atoms gather into islands. A gas with a calculated vapour pressure counts as volatile above 1e-4 Pa, a sharp switch that can itself start or stop the growth. Only this cycle's own layers lend their curves, so another cycle on this face may crowd the same fragment differently. A molecule that may lie on top of the layer takes almost no room, so one that evaporates slowly can pile up past a layer. A metal complex's saddle is raised as its reactants are, and any other by the mean of its two sides. There are no hydrogen bonds between unlike species, so NH3 and H2O are hindered too much. In 5678 of our rev-vdW-DF2 calculations of a fragment or a saddle in a layer of another, made after this rule was chosen, the mean rise was 0.52 eV, and 0.80 eV by this rule, whose mean error was 0.50 eV (77% of the rises' mean size). 40% of those layers were of O, CO, Cl or F, and 75% on pure metals. A full layer can jam, since a step's products need their whole size in it, which can give a false lack of growth. Growth can be very sensitive to those sizes: making one residue 7% smaller cut one cycle's a hundredfold, and giving fragments that differ only in H their own sizes, in place of one, moved some onsets by over 200 K, in several functionals alike. The model also assumes that H crowds only H, that bare metal atoms crowd only each other, that a co-reactant's own O, N, halogen, Si, B, Al or Zn species crowd only each other (but for O beside a halide or oxide precursor), and that all the rest crowd each other. In DFT's layers those groups do crowd each other. The assumption stands in for a real layer's defects and for reactions on top of it, so the groups' amounts can add up to more than a real face holds. One further run has a single group. Where a layer was calculated in two cells, and its lone fragment binds more strongly in the wider one than in the narrower, that gain is left out, as is any smaller repulsion."}, "checks_against_measurements": ["This model missed our pass mark against published processes (70% of each outcome right, and temperatures within 50 K, better than guessing their median and 75% in order). So did an earlier version, whose cases guided its changes. It ran at its own doses, on flat faces, and is fitted to no case, but wasn't built blind to any. Growth counted, self-limited or not, at any temperature that the paper tried, unless one foreign solid stayed favoured. The figures are rev-vdW-DF2's. Its new cases are too few for a pass. Of 6 processes that grew the metal, it grew it in 3, but all of those are just old cases with one more dose. In 6 that grew an oxide or a nitride, it grew no metal, but nothing else either. For 7 precursors, its temperatures of decomposition were a mean 219 K from the published ones (42% of the absolute temperature; +162 K with its sign), or 120 K (23%; +40 K) if their carbon can become graphite, against 85 K for guessing their median. Many of the published ones are only upper bounds, and one is disputed. On the old cases, which are no test of the changes, it grew the metal in 19 of the 24 that did (RPBE in 4, and rev-vdW-DF2 in 2 if every adsorbate crowds every other), and wrongly in 3 of the 11 that didn't. It was off by 78 K (16%; +58 K) in 18 lowest reported temperatures of growth, against 47 K for guessing, and by 267 K (50%; +255 K) in 8 of decomposition, or 126 K (24%; +37 K) with graphite, against 86 K. Temperatures outside 50 to 650 °C count as those ends, and without graphite 9 of the 15 precursors didn't decompose below 650 °C. Most of the processes that grew the metal burn the ligands of Ru, Rh or Ir, and none confirms the model's growth from a chloride, or of a silicide or an aluminide.", "The model also missed our pass mark on published processes for Co, Cu, Ni, Pt, W and four nitrides, with no silicide or aluminide among them. They were listed beforehand, but the model was then changed after runs on closely related cycles, and a few weren't calculated. In rev-vdW-DF2 it grew the metal in 13 of 15 that did (7 if every adsorbate crowds every other, and 4 in RPBE), though two of those were only a Cu precursor's own decomposition. The count stayed at 13 until more of nitrogen's steps were added, which made it 14, but that came after these results had been seen, so the gain is no test. It grew the metal in just 2 of 12 more that had been set aside as poorer tests. It grew a conducting nitride in 2 of 10 that did, and only from 450 °C. Of 28 that gave an oxide, another nitride or nothing, it wrongly grew the conductor in 11 (4 with that crowding), and nothing in 14. With O₂ or O₃ as the only co-reactant, all 12 processes of Co, Cu, Ni and W really gave oxides, but it gave the metal in 7. It was off by a mean 122 K (23% of the absolute temperature; +89 K with its sign) in 11 lowest reported temperatures of growth, most of all on the nitrides, against 79 K for guessing their median. In 11 temperatures of decomposition, many only bounds and none on Cu or Ni, it was off by 264 K (51%; +264 K), or 135 K (26%; +84 K) with graphite, against 66 K. Those figures count as 650 °C the 2 that didn't grow below that, and the 7 that didn't decompose (1 with graphite).", "Against the tabulated enthalpies of 26 whole reactions of 12 precursors (halides, carbonyls and RuO₄), for each molecule of precursor, the mean absolute error was 1.57 eV (47% of the mean size) in rev-vdW-DF2, 1.59 (47%) in r²SCAN+rVV10, 1.94 (57%) in optB88-vdW and 1.76 (52%) in RPBE. Every one was too far uphill in every method, so the methods' spread doesn't show this error. VASP repeated three of them in all but RPBE, and was a further 0.05 to 0.36 eV uphill (2% to 13% of the error). In rev-vdW-DF2, 93 differences between them of over 0.3 eV (5.1 on average) were 15% off, and 95% had the right sign. So rev-vdW-DF2 missed our pass mark (0.5 eV and 15%). For 3 that burn two precursors' ligands, the mean absolute error was 5.53 eV (8.9% of the mean size) in rev-vdW-DF2, 4.46 (7.1%) in r²SCAN+rVV10, 5.67 (9.1%) in optB88-vdW and 4.88 (7.8%) in RPBE. So rev-vdW-DF2 missed our pass mark (the same).", "Against 15 barriers of small molecules on Ru, Rh, Ir and NiAl, derived from measurements (three are those of functionals that match molecular beams, one of them RPBE), the mean absolute error was 0.41 eV (46% of the mean size) in rev-vdW-DF2, 0.50 (55%) in r²SCAN+rVV10, 0.35 (39%) in optB88-vdW and 0.16 (18%) in RPBE. On average rev-vdW-DF2 put the 7 from the gas 0.56 eV (77%) too low, the 5 splittings on the surface 0.29 eV (31%) too low and the 3 recombinations 0.28 eV (22%) too high. In rev-vdW-DF2, 29 differences between them of over 0.2 eV (0.87 on average) were 58% off, and 86% had the right sign. So rev-vdW-DF2 missed our pass mark (0.2 eV and 25%, with differences under 50% off and 85% right in sign). RPBE met it. Trends between faces are barely tested. No measured case had a halogen, a precursor or a large ligand, or was on Mo or a silicide.", "Against 9 binding energies of H, O and small molecules on Ru, Rh and Ir, derived from measurements, the mean absolute error was 0.33 eV (29% of the mean size) in rev-vdW-DF2, 0.49 (43%) in r²SCAN+rVV10, 0.33 (29%) in optB88-vdW and 0.29 (25%) in RPBE. In rev-vdW-DF2, all of them were too strong. RPBE's error is mostly that of NH₃ and two alkanes, which it binds too weakly or not at all. In rev-vdW-DF2, 7 differences between them of over 0.2 eV (0.61 on average) were 25% off, and 100% had the right sign. So rev-vdW-DF2 missed our pass mark (0.2 eV and 25%, with differences under 50% off and 85% right in sign). Trends between faces are barely tested. No measured case had a halogen, a precursor or a large ligand, or was on Mo or a compound."], "this_network": {"fragments": 64, "steps": {"with a saddle": 89, "with no saddle on their lowest proposed path": 3, "with an estimated top": 4, "dropped, since a fragment of theirs falls apart by itself": 1}, "layers": 11}, "how_steps_are_given": "Each functional's list is the reaction energy and the barrier (electronic, in eV), and log10 of the rate constant per second at 200, 300 and 400 °C. All are for the bare face, and count from reactants that lie apart, so crowding changes them. A rate is the constant times each reactant's coverage, and a landing's is for one site at its dose's pressure. The bonds and the prefactor are rev-vdW-DF2's, and the prefactor goes with the electronic barrier at 300 °C. The lists of fastest steps rank only scissions, chosen transfers and desorption, and not additions or most other reverse steps, which may be faster.", "cycle": {"simulation": "rev-vdW-DF2's at 400 °C", "outcome": "no growth of W", "route": "A closed route for one unit of film, which doesn't run at any useful rate. It's pieced together from the commonest steps in any of that simulation's cycles, with a preference for taking up a co-reactant and for ordinary by-products.", "net": {"reaction": "WCl6(g) + 3 CH3CH(CH3)OH(g) → W(s) + 3 CH3C(CH3)O(g) + 6 HCl(g)", "electronic energy, and free energy at 200, 300 and 400 °C with each gas at 1 bar, in eV": {"rev-vdW-DF2": [3.47, -0.93, -1.69, -2.45], "r²SCAN+rVV10": [3.72, -0.68, -1.44, -2.21], "optB88-vdW": [3.76, -0.65, -1.41, -2.17], "RPBE": [2.52, -1.88, -2.64, -3.41]}, "agreement": "The functionals agree on the sign at 300 °C, where they differ by up to 1.23 eV, or 69% of its mean size.", "by_other_methods": {"about": "Enthalpy at 298 K, partly from measurement. The gases and the solid's free atoms are in each method, in Gaussians, with rev-vdW-DF2's vibrations. The atoms condense by their elements' measured enthalpies of sublimation (CRC Handbook, 2000), and a compound forms from its elements in rev-vdW-DF2. It has no spin–orbit coupling, whose lowering of a heavy atom would put deposition further downhill. No rate or simulation uses it. Against the tabulated enthalpies of 12 reductions of gaseous halides and oxides by H₂, the mean absolute error was 0.46 eV (20% of the mean size) in ωB97M-V, 0.55 (23%) in ωB97M(2) and 0.35 (15%) in CCSD(T). So ωB97M-V missed our pass mark (0.5 eV and 15%). On the 26 reactions by which the slabs' methods were checked, the mean absolute error was 0.72 eV (21% of the mean size) in ωB97M-V, 0.85 (25%) in ωB97M(2) and 0.32 (9.4%) in CCSD(T). On the 3 that burn ligands, the mean absolute error was 1.68 eV (2.7% of the mean size) in ωB97M-V, 1.68 (2.7%) in ωB97M(2) and 0.32 (2.1%) in CCSD(T) (on the 1 that gave a value). No scored case had Rh or Ir.", "enthalpy_at_25_°C_eV": {"CCSD(T)": 1.69, "ωB97M-V": 1.32, "ωB97M(2)": 2.09}}}, "doses": [{"dose": "WCl6", "sum": "WCl6(g) → W(s) + 6 Cl*", "steps": [{"step": "WCl6(g) → WCl6*", "rev-vdW-DF2": [-3.15, 0.0, 3.6, 3.6, 3.5], "r²SCAN+rVV10": [-3.8, 0.0, 3.6, 3.6, 3.5], "optB88-vdW": [-3.18, 0.0, 3.6, 3.6, 3.5], "RPBE": [-1.64, 0.0, 3.6, 3.6, 3.5]}, {"step": "WCl6* → WCl5* + Cl*", "rev-vdW-DF2": [-3.97, 0.14, 11.3, 11.6, 11.7], "r²SCAN+rVV10": [-4.12, 0.13, 11.4, 11.7, 11.8], "optB88-vdW": [-3.73, 0.11, 11.7, 11.9, 12.0], "RPBE": [-3.22, 0.0, 13.0, 13.1, 13.0], "bonds_at_the_saddle": "W–Cl 3.34 Å", "log10_prefactor": 12.8}, {"step": "WCl5* → WCl4* + Cl*, with no saddle by assumption", "note": "Many starts of WCl5* fell apart as they relaxed on the learned potential PET-MAD, so the simulation lets it split and rejoin with no saddle, beside any path that has one. DFT didn't test that.", "reaction_energy_eV": {"rev-vdW-DF2": -0.87, "r²SCAN+rVV10": -0.96, "optB88-vdW": -0.84, "RPBE": -0.74}}, {"step": "WCl4* → WCl3* + Cl*", "note": "In DFT further bonds parted beyond its top.", "rev-vdW-DF2": [-0.52, 0.02, 12.6, 12.6, 12.6], "r²SCAN+rVV10": [-0.58, 0.0, 12.8, 12.8, 12.8], "optB88-vdW": [-0.53, 0.03, 12.5, 12.5, 12.6], "RPBE": [-0.84, 0.07, 12.1, 12.2, 12.3], "bonds_at_the_saddle": "W–Cl 2.79 Å", "log10_prefactor": 12.8}, {"step": "WCl3* → WCl2* + Cl*", "rev-vdW-DF2": [-0.89, 0.41, 8.5, 9.3, 9.8], "r²SCAN+rVV10": [-1.0, 0.43, 8.3, 9.1, 9.6], "optB88-vdW": [-0.84, 0.41, 8.5, 9.3, 9.8], "RPBE": [-0.68, 0.56, 6.9, 7.9, 8.6], "bonds_at_the_saddle": "W–Cl 2.46 Å", "log10_prefactor": 12.8}, {"step": "WCl2* → WCl* + Cl*", "rev-vdW-DF2": [0.08, 0.74, 5.3, 6.7, 7.7], "r²SCAN+rVV10": [-0.05, 0.8, 4.7, 6.2, 7.3], "optB88-vdW": [0.09, 0.75, 5.3, 6.7, 7.7], "RPBE": [-0.1, 0.79, 4.8, 6.3, 7.3], "bonds_at_the_saddle": "W–Cl 3.09 Å", "log10_prefactor": 13.2}, {"step": "WCl* → W* + Cl*", "rev-vdW-DF2": [-0.03, 0.47, 7.5, 8.4, 9.0], "r²SCAN+rVV10": [-0.03, 0.55, 6.6, 7.6, 8.3], "optB88-vdW": [0.03, 0.49, 7.3, 8.2, 8.8], "RPBE": [0.32, 0.77, 4.3, 5.7, 6.7], "bonds_at_the_saddle": "W–Cl 2.92 Å", "log10_prefactor": 12.5}, {"step": "W* → W(s)", "reaction_energy_eV": {"rev-vdW-DF2": -1.3, "r²SCAN+rVV10": -1.36, "optB88-vdW": -1.22, "RPBE": -1.2}}]}, {"dose": "CH3CH(CH3)OH", "sum": "3 CH3CH(CH3)OH(g) + 6 Cl* → 3 CH3C(CH3)O(g) + 6 HCl(g)", "steps": [{"step": "CH3CH(CH3)OH(g) → CH3CH(CH3)OH*", "times": "3", "rev-vdW-DF2": [-1.04, 0.0, 5.0, 5.0, 4.9], "r²SCAN+rVV10": [-1.21, 0.0, 5.0, 5.0, 4.9], "optB88-vdW": [-1.09, 0.0, 5.0, 5.0, 4.9], "RPBE": [-0.25, 0.0, 3.5, 3.3, 3.1]}, {"step": "CH3CH(CH3)OH* → CH3CH(CH3)O* + H*", "times": "3", "rev-vdW-DF2": [-1.53, 0.29, 11.2, 11.5, 11.6], "r²SCAN+rVV10": [-1.74, 0.27, 11.4, 11.6, 11.8], "optB88-vdW": [-1.51, 0.33, 10.7, 11.1, 11.3], "RPBE": [-1.19, 0.45, 9.4, 10.0, 10.4], "bonds_at_the_saddle": "O–H 1.20 Å", "log10_prefactor": 14.0}, {"step": "CH3CH(CH3)O* → CH3C(CH3)O* + H*", "times": "3", "rev-vdW-DF2": [-0.12, 0.83, 5.5, 6.8, 7.7], "r²SCAN+rVV10": [-0.24, 0.82, 5.6, 6.9, 7.8], "optB88-vdW": [-0.04, 0.94, 4.4, 5.8, 6.9], "RPBE": [0.04, 0.98, 3.9, 5.5, 6.6], "bonds_at_the_saddle": "C–H 1.56 Å", "log10_prefactor": 14.1}, {"step": "CH3C(CH3)O* → CH3C(CH3)O(g)", "times": "3", "rev-vdW-DF2": [1.96, 1.96, -2.2, 1.3, 3.8], "r²SCAN+rVV10": [2.25, 2.25, -5.3, -1.2, 1.6], "optB88-vdW": [1.97, 1.97, -2.3, 1.3, 3.8], "RPBE": [0.73, 0.73, 10.9, 12.1, 13.0], "log10_prefactor": 18.6}, {"step": "Cl* + H* → HCl*", "times": "6", "rev-vdW-DF2": [2.37, 2.38, -10.8, -6.2, -2.9], "r²SCAN+rVV10": [2.64, 2.66, -13.6, -8.5, -4.9], "optB88-vdW": [2.32, 2.33, -10.2, -5.7, -2.5], "RPBE": [2.18, 2.19, -8.7, -4.5, -1.5], "bonds_at_the_saddle": "Cl–H 1.32 Å", "log10_prefactor": 14.8}, {"step": "HCl* → HCl(g)", "times": "6", "rev-vdW-DF2": [0.34, 0.34, 10.9, 11.4, 11.7], "r²SCAN+rVV10": [0.43, 0.43, 10.0, 10.6, 11.1], "optB88-vdW": [0.35, 0.35, 10.8, 11.3, 11.6], "RPBE": [-0.07, 0.0, 13.0, 13.1, 13.1], "log10_prefactor": 14.4}]}]}, "competing_reactions": {"fastest_steps_of_each_reactant_and_ligand": {"WCl6*": [{"step": "WCl6* → WCl4* + 2 Cl*, with no saddle by assumption", "note": "Many starts of WCl6* fell apart as they relaxed on the learned potential PET-MAD, so the simulation lets it split and rejoin with no saddle, beside any path that has one. DFT didn't test that.", "reaction_energy_eV": {"rev-vdW-DF2": -4.83, "r²SCAN+rVV10": -5.08, "optB88-vdW": -4.57, "RPBE": -3.95}}, {"step": "WCl6* → WCl5* + Cl*", "values": "as above"}, {"step": "WCl6* + H* → WCl5* + HCl*", "note": "Its top isn't a converged saddle, but is held where a learned potential's was. In DFT further bonds parted beyond its top.", "rev-vdW-DF2": [-1.59, 7.3, 8.2, 8.9], "r²SCAN+rVV10": [-1.48, 0.39, 8.5, 9.2, 9.8], "optB88-vdW": [-1.42, 0.52, 7.1, 8.1, 8.8], "RPBE": [-1.04, 0.42, 8.2, 9.0, 9.6], "log10_prefactor": 12.7}, {"step": "WCl6* → WCl6(g)", "rev-vdW-DF2": [3.15, 3.15, -17.0, -11.4, -7.4], "r²SCAN+rVV10": [3.8, 3.8, -24.0, -17.1, -12.3], "optB88-vdW": [3.18, 3.18, -17.4, -11.7, -7.7], "RPBE": [1.64, 1.64, -1.0, 1.9, 3.8], "log10_prefactor": 16.3}], "CH3CH(CH3)OH*": [{"step": "CH3CH(CH3)OH* → CH3CH(CH3)O* + H*", "values": "as above"}, {"step": "CH3CH(CH3)OH* → CH3CH(CH3)OH(g)", "rev-vdW-DF2": [1.04, 1.04, 6.1, 7.8, 9.0], "r²SCAN+rVV10": [1.21, 1.21, 4.3, 6.3, 7.8], "optB88-vdW": [1.09, 1.09, 5.5, 7.4, 8.7], "RPBE": [0.25, 0.25, 13.0, 13.1, 13.1], "log10_prefactor": 17.0}, {"step": "CH3CH(CH3)OH* → CH3CH(CH2)OH* + H*", "rev-vdW-DF2": [-0.56, 0.68, 6.2, 7.2, 7.9], "r²SCAN+rVV10": [-0.76, 0.65, 6.4, 7.4, 8.1], "optB88-vdW": [-0.45, 0.77, 5.2, 6.4, 7.2], "RPBE": [-0.25, 0.9, 3.8, 5.2, 6.2], "bonds_at_the_saddle": "C–H 1.46 Å", "log10_prefactor": 13.1}]}, "the_precursor_alone": {"about": "One dose and purge of the precursor on the clean face at 400 °C, in rev-vdW-DF2's simulation.", "gases_given_off_less_taken_up_per_nm2": {"WCl6(g)": -16, "WCl5(g)": 14, "Cl2(g)": 6.8, "WCl4(g)": 0.17}, "left_on_each_nm2": {"Cl*": 10}, "doubt": "For its gases to leave at 400 °C, the model's crowding has to weaken their binding: WCl5's by at least 3.1 eV and Cl2's by at least 3.4 eV. On a real face they may stay, or react in another way.", "one_of_its_routes": "WCl6(g) → WCl5(g) + 1/2 Cl2(g)", "steps": [{"step": "WCl6(g) → WCl6*", "values": "as above"}, {"step": "WCl6* → WCl5* + Cl*", "values": "as above"}, {"step": "WCl5* → WCl5(g)", "rev-vdW-DF2": [5.7, 5.7, -41.7, -31.3, -24.0], "r²SCAN+rVV10": [6.14, 6.14, -46.4, -35.2, -27.3], "optB88-vdW": [5.54, 5.54, -40.0, -29.9, -22.8], "RPBE": [3.6, 3.6, -19.3, -12.8, -8.3], "log10_prefactor": 18.8}, {"step": "2 Cl* → Cl2(g)", "times": "1/2", "note": "No minimum was found for Cl2*, whose pieces stand for it.", "rev-vdW-DF2": [5.7, 5.7, -43.9, -33.5, -26.2], "r²SCAN+rVV10": [6.27, 6.27, -50.1, -38.6, -30.5], "optB88-vdW": [5.64, 5.64, -43.4, -33.0, -25.8], "RPBE": [4.76, 4.76, -34.0, -25.3, -19.2], "log10_prefactor": 16.6}]}, "by_thermodynamics": {"about": "Each reactant's most favourable overall reaction by itself or with the film, whatever its rate, among the calculated solids and this network's gases, by rev-vdW-DF2's free energy at 300 °C.", "WCl6": {"reaction": "W(s) + WCl6(g) → 2 WCl3(s)", "electronic energy, and free energy at 200, 300 and 400 °C with each gas at 1 bar, in eV": {"rev-vdW-DF2": [-1.17, -0.21, -0.03, 0.16], "r²SCAN+rVV10": [-1.44, -0.48, -0.29, -0.11], "optB88-vdW": [-1.47, -0.32, -0.14], "RPBE": [0.65, 1.61, 1.8, 1.98]}}, "CH3CH(CH3)OH": {"reaction": "3.362 W(s) + CH3CH(CH3)OH(g) → 0.02128 W17O47(s) + 3 WC(s) + 4 H2(g)", "electronic energy, and free energy at 200, 300 and 400 °C with each gas at 1 bar, in eV": {"rev-vdW-DF2": [-1.14, -3.4, -3.68, -3.97], "r²SCAN+rVV10": [-0.8, -3.05, -3.33, -3.62], "optB88-vdW": [-1.2, -3.46, -3.74, -4.03], "RPBE": [0.18, -2.07, -2.36, -2.65]}, "agreement": "The functionals agree on the sign at 300 °C, where they differ by up to 1.38 eV, or 42% of its mean size."}}, "decomposition_in_the_gas": {"method": "Single points in Gaussian bases in our DFT code, on PBE0-D3(BJ) structures, for the single steps that a search with the learned potential OrbMol-v2 found likeliest. Saddles have transition-state theory's rates, and bonds that break without one a ceiling, from rejoining at every collision. The rates are for 10 Pa of the vapour in 100 Pa of N2, and are forward ones alone, so less is lost where the products rejoin. Surfaces, chains and routes of several steps aren't counted, and can be far faster. Against 5 measured rates of silanes' and aluminium alkyls' eliminations at high pressure, the rates were off by a mean factor of 18.1 in ωB97M-V, 19.8 in PBE0-D3(BJ) and 86.0 in r²SCAN-D4. As free-energy barriers, in ωB97M-V, 8 differences between them of over 0.2 eV (0.68 on average) were 29% off, and 100% had the right sign. So ωB97M-V missed our pass mark (tenfold, with differences under 50% off and 85% right in sign). No transition metal's rate was checked, nor the slowing at low pressure. These rates aren't in the simulation.", "WCl6": {"fastest_at_400_°C": "WCl6 → WCl5 + Cl", "log10 of a ceiling on the calculated channels' forward rate per second at 200, 300 and 400 °C": {"ωB97M-V": [-2.4, 0.5, 2.3], "PBE0-D3(BJ)": [-5.5, -1.7, 0.7], "r²SCAN-D4": [-8.5, -4.0, -1.0], "ωB97M(2)": [-4.7, -1.1, 1.1], "CCSD(T)": [-3.7, -0.4, 1.6]}}, "CH3CH(CH3)OH": {"fastest_at_400_°C": "CH3CH(CH3)OH → CH3CHCH2 + H2O", "log10 of the calculated channels' forward rate per second at 200, 300 and 400 °C": {"ωB97M-V": [-16.1, -10.9, -7.3], "PBE0-D3(BJ)": [-15.7, -10.5, -6.9], "r²SCAN-D4": [-14.0, -9.2, -5.6], "ωB97M(2)": [-16.6, -11.3, -7.6], "CCSD(T)": [-16.9, -11.6, -7.8]}}}}, "simulated_growth": {"about": "Simulated every 25 °C. Growth is the metal's atoms a nm² in the last cycle, and counts from 0.15. It's unlimited, as in chemical vapour deposition, if it's over 30 or if a dose of the precursor by itself still deposits over a quarter as much after 200 to 1,900 s of it, on the shared steps, which lack any traps or routes that this cycle's add. That deposit may then still be changing, by tenfold or more. What one reactant deposits otherwise is named at about that share, and etching is a net loss of the metal. Such rates assume an endless supply of gas. Self-limited growth needn't be saturated, since the cycle may clear the residues that stop a reactant by itself. A window is where growth is self-limited, the metal's share of the deposit is within 9 at.% of the film's, the precursor doesn't go on depositing with its residues, and no foreign solid is named. One is named only if it's favoured at the end of every dose (in unlimited growth, of the precursor's), among the elements and the incomplete set of compounds, nearly all binary, that were calculated. The face also has to hold over one atom a nm² of each of its foreign elements, even if only in whole ligands, so a solid may be favoured within a window too. Of several, the one that gains most for each of its atoms is named, though another may be more stable. All four functionals put every checked deposition from a halide, a carbonyl or RuO4 too far uphill, by about half of its enthalpy's mean size, so a lack of growth, or etching, may be false even where they agree.", "doubt": "WCl5 leaves as fast as its vapour pressure in the model allows at 50 °C in optB88-vdW. That rate is an upper bound, and the pressure can be several powers of ten off, so any etching, onset or end of growth there is unsure. Up to 400 °C the film is etched as WCl4 in only some functionals (375 to 400 °C in RPBE), so that may be their error.", "rev-vdW-DF2": {"outcomes": {"50 to 150 °C": "no growth of W, with solid WCl4 favoured", "175 to 275 °C": "no growth of W, with solid WCl3 favoured", "300 to 500 °C": "no growth of W", "525 to 650 °C": "no growth of W, with solid WC favoured"}, "°C": [100, 150, 200, 250, 300, 350, 400], "W in a cycle": [0, 0, 0, 0, 0, 0, 0], "W from the precursor alone": [0, 0, 0, 0, 0, 0, 0], "at_400_°C_where_the_cycles_give_no_growth": {"left_on_each_nm2": {"Cl*": 10}}}, "r²SCAN+rVV10": {"outcomes": {"50 to 150 °C": "no growth of W, with solid WCl4 favoured", "175 to 250 °C": "no growth of W, with solid WCl3 favoured", "275 to 350 °C": "no growth of W, with solid WCl2 favoured", "375 to 550 °C": "no growth of W", "575 to 650 °C": "no growth of W, with solid WC favoured"}, "°C": [100, 150, 200, 250, 300, 350, 400], "W in a cycle": [0, 0, 0, 0, 0, 0, 0], "W from the precursor alone": [0, 0, 0, 0, 0, 0, 0], "at_400_°C_where_the_cycles_give_no_growth": {"left_on_each_nm2": {"Cl*": 10}}}, "optB88-vdW": {"outcomes": {"50 to 175 °C": "no growth of W, with solid WCl4 favoured", "200 to 325 °C": "no growth of W, with solid WCl3 favoured", "350 to 450 °C": "no growth of W", "475 °C": "etching", "500 °C": "no growth of W", "525 to 625 °C": "no growth of W, with solid WC favoured", "650 °C": "no growth of W, with solid C favoured"}, "°C": [100, 150, 200, 250, 300, 350, 400], "W in a cycle": [0, 0, 0, 0, 0, 0, 0], "W from the precursor alone": [0, 0, 0, 0, 0, 0, 0], "at_400_°C_where_the_cycles_give_no_growth": {"left_on_each_nm2": {"Cl*": 10}}}, "RPBE": {"outcomes": {"50 to 200 °C": "no growth of W, with solid WCl2 favoured", "225 to 350 °C": "no growth of W", "375 to 500 °C": "etching", "525 to 650 °C": "etching, with solid WC favoured"}, "°C": [100, 150, 200, 250, 300, 350, 400], "W in a cycle": [0, 0, 0, 0, 0, -0.11, -0.33], "W from the precursor alone": [0, 0, 0, 0, 0, -0.012, -0.24], "at_350_°C_where_the_cycles_give_no_growth": {"left_on_each_nm2": {"Cl*": 8.6}}}, "rev-vdW-DF2, if every adsorbate crowds every other": {"50 to 150 °C": "no growth of W, with solid WCl4 favoured", "175 to 275 °C": "no growth of W, with solid WCl3 favoured", "300 to 575 °C": "no growth of W", "600 to 650 °C": "no growth of W, with solid WC favoured"}, "rev-vdW-DF2, if a metal atom can join or leave the film with one halogen, as at a kink": {"50 to 150 °C": "no growth of W, with solid WCl4 favoured", "175 to 275 °C": "no growth of W, with solid WCl3 favoured", "300 to 500 °C": "no growth of W", "525 to 650 °C": "no growth of W, with solid WC favoured"}}, "one_simulated_cycle": {"about": "Cycle 3 of rev-vdW-DF2's simulation at 400 °C, on each nm². Only the largest amounts are given.", "doses": [{"dose": "WCl6", "gases_given_off_less_taken_up": {"WCl6(g)": -14, "WCl5(g)": 14, "Cl2(g)": 6.8, "WCl4(g)": 0.021}, "left_after_its_purge": {"Cl*": 10}}, {"dose": "CH3CH(CH3)OH", "gases_given_off_less_taken_up": {}, "left_after_its_purge": {"Cl*": 10}}]}, "simulated_window_up_to_400_°C": {"rev-vdW-DF2": "none", "r²SCAN+rVV10": "none", "optB88-vdW": "none", "RPBE": "none", "agreement": "No functional has one.", "rev-vdW-DF2, if every adsorbate crowds every other": "none", "rev-vdW-DF2, if a metal atom can join or leave the film with one halogen, as at a kink": "none"}}